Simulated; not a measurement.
{"formula": "Ba2Zn15Ga2", "space_group": "R-3m", "property": "Bader charges", "method": {"name": "r²SCAN, with Bader's analysis of the density", "program": "our DFT code", "known_error": "In our tests on over 100 crystals, our DFT code's and VASP's mean charges of an element differed by 0.01 e in the median, and by about 0.3 e at most, in perchlorates, where our DFT code's match a calculation with all the electrons."}, "notes": ["Sites are numbered by element in the order of the structure's list, and are given only where an element's atoms differ by 0.05 e or more.", "A Bader charge is not an oxidation state: in a salt it's usually smaller, and in an alloy it also counts how the atoms share the space.", "Our own script averages the atoms' charges, and gives any maximum of the density on a bond between two like atoms of a non-metal or metalloid to those atoms.", "Electrons between the atoms, as in an electride, count as an atom's unless the density has a maximum there."], "values": {"mean_charges_e": {"Ba": 1.1, "Zn": -0.12, "Ga": -0.21}, "charges_of_unlike_sites_e": {"Zn1": -0.06, "Zn2": -0.12, "Zn3": -0.15}, "mean_basin_volumes_Å3": {"Ba": 24.7, "Zn": 16.5, "Ga": 18.1}}, "structure": {"cell": {"a": 9.301, "c": 13.364}, "sites": [["Ba", "6c", 0, 0, 0.339], ["Zn", "9d", 0.5, 0, 0.5], ["Zn", "18f", 0.2885, 0, 0], ["Zn", "18h", 0.1662, 0.8338, 0.4934], ["Ga", "6c", 0, 0, 0.0971]], "relaxed_in": "r²SCAN", "starting_structure": "a calculated one from the Alexandria database"}, "ground_state": {"method": "r²SCAN", "program": "our DFT code", "energy_above_hull_meV_per_atom": 93, "magnetic_order": "none"}, "run_times": {"this_property": ["Our DFT code, r²SCAN single point with Bader charges (19 atoms, 7×7×7 k-mesh): 31 s on 16 vCPUs (Intel Xeon)."]}}